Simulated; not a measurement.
{"material": "amorphous Sb₃₂Ag₅Se₆₃", "nominal_atomic_percent": {"Ag": 5.0, "Sb": 32.0, "Se": 63.0}, "how_its_cells_were_made": "The learned potential PET-MAD-S 1.6 cooled 6 melts of about 100 atoms (starting temperature 1100 to 1300 K) at 8.7 to 9.9 K/ps, under 1 GPa and with its pressure corrected to DFT's, to 45% of their starting temperature, and then to 300 K in a few ps. VASP, in r²SCAN+rVV10 without spin, then relaxed each glass's atoms and volume at 0 K. The melts were cooled under a load, which was chosen to bring six trial glasses near their measured densities. So fast a quench leaves more disorder than a real glass has, and the composition may really crystallise or unmix.", "cell": "Number 4 of 6. One cell's values scatter about the glass's.", "atoms_in_the_cell": {"Ag": 5, "Sb": 33, "Se": 65}, "structure": {"method": "A learned potential's quench, last relaxed in r²SCAN+rVV10 by our DFT code.", "cubic_cell_side_angstrom": 14.501, "positions_angstrom": {"Ag": [[13.85, 1.71, 14.16], [1.41, 10.4, 1.06], [1.74, 1.88, 5.87], [8.2, 6.4, 6.37], [6.71, 4.82, 8.43]], "Sb": [[7.22, 6.29, 12.75], [13.64, 14.39, 9.03], [5.27, 3.59, 0.08], [4.47, 13.24, 7.22], [6.27, 14.12, 0.25], [14.36, 5.96, 12.58], [2.44, 4.96, 5.13], [7.28, 12.22, 3.65], [13.42, 6.42, 6.39], [12.14, 11.07, 7.24], [2.36, 14.32, 0.73], [7.25, 1.9, 11.53], [8.25, 3.16, 4.66], [3.16, 6.24, 11.02], [6.08, 8.43, 3.35], [7.37, 8.38, 9.16], [10.45, 8.8, 4.05], [9.6, 14.17, 8.69], [12.57, 4.25, 3.07], [11.21, 6.57, 14.2], [3.0, 10.27, 11.23], [4.4, 2.11, 8.82], [12.04, 10.64, 1.0], [10.31, 0.12, 3.86], [10.57, 9.66, 12.02], [14.16, 12.14, 4.48], [11.81, 2.64, 7.28], [0.56, 4.7, 8.98], [1.85, 4.05, 1.61], [4.08, 7.82, 14.49], [11.57, 14.03, 12.23], [6.52, 12.24, 10.2], [4.61, 7.61, 7.12]], "Se": [[13.55, 9.55, 4.46], [14.09, 12.01, 14.29], [9.45, 3.33, 11.53], [5.94, 9.68, 5.57], [12.49, 5.39, 8.63], [12.76, 8.74, 13.65], [6.57, 5.6, 0.98], [4.73, 10.88, 8.85], [0.68, 5.73, 3.29], [1.86, 12.07, 3.06], [10.09, 2.94, 2.85], [12.92, 12.96, 2.43], [3.96, 5.38, 8.74], [1.98, 10.72, 6.4], [3.51, 13.79, 12.89], [5.74, 5.56, 6.01], [9.52, 3.86, 6.81], [3.55, 11.06, 4.48], [3.22, 8.86, 2.14], [11.99, 1.45, 10.22], [4.34, 1.48, 6.33], [0.94, 7.32, 10.17], [4.77, 8.31, 11.12], [4.22, 14.14, 9.64], [12.9, 8.9, 8.44], [2.8, 5.52, 14.06], [11.15, 12.1, 9.39], [0.55, 13.59, 11.19], [11.37, 0.97, 14.23], [8.96, 14.06, 11.26], [1.99, 1.96, 13.87], [7.41, 1.96, 0.06], [8.14, 0.64, 5.24], [0.56, 3.75, 11.34], [2.5, 7.54, 5.64], [9.63, 9.87, 6.4], [9.22, 8.22, 13.82], [4.58, 0.19, 2.12], [9.68, 7.97, 7.89], [8.98, 4.48, 13.52], [1.23, 1.78, 3.27], [4.58, 11.65, 12.84], [7.15, 10.28, 1.92], [13.48, 3.79, 5.54], [1.94, 8.97, 13.46], [0.74, 1.89, 8.32], [8.41, 7.13, 3.72], [11.94, 0.29, 6.0], [13.84, 4.41, 0.33], [10.23, 11.7, 13.5], [8.21, 6.15, 10.15], [1.85, 13.02, 7.01], [14.29, 11.46, 11.9], [13.74, 8.87, 2.21], [7.03, 2.22, 8.83], [8.37, 13.52, 1.68], [5.58, 4.13, 12.0], [7.67, 12.56, 7.88], [11.23, 6.49, 5.04], [0.08, 10.63, 8.54], [7.84, 10.0, 11.15], [13.5, 1.74, 2.62], [11.85, 5.89, 11.8], [4.06, 4.49, 3.21], [9.77, 11.99, 4.41]]}}, "density": {"method": "The volume that VASP's r²SCAN+rVV10 gave after the learned potential's quench.", "known_error": "It was about 4% under the measured density in 32 chalcogenide glasses and films.", "g_per_cm3": 5.28}, "thermal_conductivity": {"method": "Calculated by the harmonic theory of Allen and Feldman, in r²SCAN+rVV10 without spin, by our plane-wave PAW DFT code. That relaxed the cell's atoms again at its volume, to 0.003 eV/Å, and found its force constants by perturbation theory, at 420 eV and Γ. They were interpolated to 4×4×4 wavevectors. The long-ranged forces of the Born charges are left out in this cell, where the filled and empty levels at that k-point, which may be a defect's, lie within 0.5 eV, and the levels there are smeared by 0.05 eV. A mode's diffusivity sums its couplings to the others by the heat flux, and we gave that sum's delta function a Gaussian's standard deviation of 0.32 meV, which is four spacings of the lower half of the modes. The modes have Bose–Einstein statistics, and the structure is frozen at every temperature. Anharmonicity, the long free paths of sound waves, any electrons' heat and a film's interfaces are left out.", "known_error": "It usually reads low, and it failed its check on changes. For about 35 chalcogenide glasses and films at room temperature, it gave a median of about 0.75 of the measured value, and 0.6 to 1.15 for eight in ten. Most bulk selenides read about 0.7, as did Ge₂Sb₂Te₅, the best-measured film, while one laboratory's films and two Te-rich glasses mostly read high. It followed the changes among bulk Ge–Ga–Se glasses, but among like tellurides it did worse than assuming none. Other temperatures are unchecked, and many such glasses soften or crystallise below 600 K.", "cautions": ["Some of these results are doubtful; see the notes after them."], "at_300_k_w_per_m_k": 0.181, "along_x_y_and_z_at_300_k_w_per_m_k": [0.173, 0.189, 0.18], "by_temperature_w_per_m_k": {"100 K": 0.165, "150 K": 0.174, "200 K": 0.178, "250 K": 0.18, "300 K": 0.181, "400 K": 0.182, "500 K": 0.182, "600 K": 0.182}, "notes_on_the_results": {"cautions": ["In this cell, some interpolated modes away from Γ are imaginary, and are left out."]}}, "run_times": ["r²SCAN+rVV10 relaxation, perturbation theory and Allen–Feldman sums in our DFT code (103 atoms): 4,241 s on 16 vCPUs (AMD EPYC)."]}